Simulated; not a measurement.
{"formula": "Bi2Ti4O11", "space_group": "C2/m", "property": "infrared spectrum", "method": {"name": "r²SCAN, from the harmonic vibrations at Γ and the Born charges", "program": "dft", "known_error": "In our tests of r²SCAN on 200 measured infrared and Raman lines of 41 crystals, half of the frequencies were within 1.6% and nine in ten within 7%, soft ones worst, but no intensity was compared with a measurement."}, "notes": ["By symmetry, the optical modes are 16Ag + 8Bg, seen in Raman spectra alone; and 8Au + 16Bu, seen in infrared spectra alone.", "The lines are at their harmonic, transverse frequencies, and a negative one is imaginary. Stability away from Γ wasn't calculated. Only some are described one by one, mostly the strongest. Intensities are areas, averaged over directions and for a mole of the formula as it's written. A relative one has the largest as 100, and is null where symmetry forbids the line. Brackets give the direction of the field that is absorbed. Only the main shares of the kinetic energy are given. A line with no motion named may still stretch bonds.", "The values leave out spin–orbit coupling."], "caution": "Some of these results are doubtful; see the notes after them.", "structure": {"cell": {"a": 14.723, "b": 3.777, "c": 10.164, "beta": 132.79}, "sites": [["Bi", "4i", 0.3898, 0, 0.1404], ["Ti", "4i", 0.1191, 0, 0.5331], ["Ti", "4i", 0.1618, 0, 0.2183], ["O", "2a", 0, 0, 0], ["O", "4i", 0.0633, 0, 0.6683], ["O", "4i", 0.1255, 0, 0.3551], ["O", "4i", 0.2094, 0, 0.0501], ["O", "4i", 0.2994, 0, 0.7601], ["O", "4i", 0.3547, 0, 0.4291]], "relaxed_in": "r²SCAN", "starting_structure": "a calculated one from the Materials Project"}, "values": {"infrared_active_lines": 24, "strongest_line_cm-1": null, "as_calculated_for_the_unstable_structure": {"strongest_line_cm-1": 220, "its_intensity_km_per_mol": 4962, "total_intensity_km_per_mol": 34554, "highest_polar_longitudinal_frequency_cm-1": 967, "lines": [{"frequency_cm-1": -51, "symmetry": "Au (∥ b)", "relative_intensity": 25, "raman_active": false, "kinetic_energy": "Bi 46%, O 34%, Ti 20%"}, {"frequency_cm-1": -26, "symmetry": "Bg", "relative_intensity": null, "raman_active": true, "kinetic_energy": "Bi 98%"}, {"frequency_cm-1": 191, "symmetry": "Au (∥ b)", "relative_intensity": 50, "raman_active": false, "kinetic_energy": "O 83%, Ti 17%"}, {"frequency_cm-1": 220, "symmetry": "Bu (⊥ b)", "relative_intensity": 100, "raman_active": false, "kinetic_energy": "O 52%, Ti 47%"}, {"frequency_cm-1": 233, "symmetry": "Au (∥ b)", "relative_intensity": 75, "raman_active": false, "kinetic_energy": "O 58%, Ti 41%"}, {"frequency_cm-1": 264, "symmetry": "Bu (⊥ b)", "relative_intensity": 80, "raman_active": false, "kinetic_energy": "O 52%, Ti 47%", "motion": "stretches Ti–O"}, {"frequency_cm-1": 395, "symmetry": "Bu (⊥ b)", "relative_intensity": 55, "raman_active": false, "kinetic_energy": "Ti 61%, O 38%"}, {"frequency_cm-1": 457, "symmetry": "Au (∥ b)", "relative_intensity": 95, "raman_active": false, "kinetic_energy": "O 95%", "motion": "stretches Ti–O"}, {"frequency_cm-1": 491, "symmetry": "Bu (⊥ b)", "relative_intensity": 40, "raman_active": false, "kinetic_energy": "O 95%", "motion": "stretches Ti–O"}, {"frequency_cm-1": 897, "symmetry": "Bu (⊥ b)", "relative_intensity": 33, "raman_active": false, "kinetic_energy": "O 92%", "motion": "stretches Ti–O"}], "all_absorbing_lines_cm-1": [-51, 64, 119, 170, 191, 191, 220, 233, 247, 264, 265, 296, 332, 345, 363, 395, 434, 450, 457, 491, 574, 605, 689, 897], "their_relative_intensities": [25, 16, 8, 14, 50, 2, 100, 75, 3, 80, 2, 21, 2, 0, 1, 55, 21, 19, 95, 40, 8, 0, 26, 33]}}, "ground_state": {"method": "r²SCAN", "program": "dft", "energy_above_hull_meV_per_atom": 0, "magnetic_order": "none"}, "notes_on_the_results": {"notes": ["The second strongest line, at 457 cm⁻¹, is 95% as strong as the strongest, so a small error could make them change places. No line or strength counts as a value, since the structure is unstable.", "The Born charges, as means over directions and each element's atoms, are 4.48 for Bi, 6.23 for Ti and −3.08 for O.", "An imaginary frequency means that in r²SCAN the crystal would distort along that vibration. Moving the atoms along the vibration at 51i cm⁻¹ would lower the space group to C2.", "The remaining notes are on the crystal's structure and ground state.", "Without spin–orbit coupling, a wide gap in r²SCAN of an oxide of Bi is typically within about 10% of the measured edge of absorption."]}, "run_times": {"this_property": ["r²SCAN DFPT Γ-point phonons, permittivity and Born charges with their ground state (17 atoms, 81 k-points, 160-point k-mesh for the field's response in a reduced basis): 23 min on 16 vCPUs (Intel Xeon)."]}}